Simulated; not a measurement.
{"formula": "LiEuPd2As2", "space_group": "P-3m1", "property": "magnetic ground state among collinear orders", "method": {"name": "r²SCAN", "program": "dft", "known_error": "On compounds whose moments are Eu's in our tests, it told rightly whether a magnet has a net moment or is an antiferromagnet in 40 of 65, gave a net moment to 25 of the 51 antiferromagnets, and gave moments to all 6 that have no magnetic order. Its competing phases and elements may have used any of our builds. Put on one zero, their energies agreed within 0.13 meV per atom in nine of ten, but about one magnetic run in fifty ended in another state."}, "notes": ["The moments are spins alone, and a site's is that within a sphere whose radius is about 0.4 of its atom's shortest bond.", "r²SCAN puts Eu's filled 4f levels too high, which narrows the gap of a compound of divalent Eu or closes it, and its volume can be 5% too small. It also binds trivalent Eu too weakly, by about 0.6 eV for each Eu atom beyond its usual error, in our test against measurement.", "r²SCAN can choose the wrong magnetic order in a metal."], "caution": "Some of these results are doubtful; see the notes after them.", "values": {"magnetic_order": "antiferromagnetic", "kind_of_order_is_decided_in_this_method": true, "net_moment_μB_per_formula_unit": 0.0, "site_moments_μB": {"Eu": [6.72, -6.72], "Pd": [0.03, -0.03], "As": [0.04, -0.04]}, "list_of_orders": [{"order": "the ground state's order (spins opposed in none of the Eu–Eu pairs at 4.29 Å, all at 6.87 Å and none at 7.43 Å)", "energy_meV_per_magnetic_atom": -15.3}, {"order": "spins opposed in 2/3 of the Eu–Eu pairs at 4.29 Å, all at 6.87 Å and 2/3 at 7.43 Å", "energy_meV_per_magnetic_atom": -15.2}, {"order": "spins opposed in 2/3 of the Eu–Eu pairs at 4.29 Å, none at 6.87 Å and 1/3 at 7.43 Å", "energy_meV_per_magnetic_atom": -12.6}, {"order": "spins opposed in 2/3 of the Eu–Eu pairs at 4.29 Å, all at 6.87 Å and 1/3 at 7.43 Å", "energy_meV_per_magnetic_atom": -12.1}, {"order": "parallel spins", "energy_meV_per_magnetic_atom": 0}]}, "structure": {"cell": {"a": 4.285, "c": 6.881}, "sites": [["Li", "1a", 0, 0, 0], ["Eu", "1b", 0, 0, 0.5], ["Pd", "2d", "1/3", "2/3", 0.1577], ["As", "2d", "1/3", "2/3", 0.7754]], "relaxed_in": "r²SCAN", "starting_structure": "a calculated one from the Alexandria database"}, "ground_state": {"method": "r²SCAN", "program": "dft", "energy_above_hull_meV_per_atom": 0}, "notes_on_the_results": {"notes": ["By their coarse meshes of k-points, the list's energies can be several meV off.", "Spins are parallel out to 4.29 Å, and opposed in all of the Eu–Eu pairs at 6.88 Å and in none at 7.42 Å. The spins form alternating (001) layers, 6.9 Å apart.", "This is the lowest state found from six collinear starts. The list's distances and energies, per Eu, are from rougher runs with fewer k-points, on the structure relaxed from parallel spins. With the two compared states relaxed and with the full k-points, this state lies 16.2 meV per Eu below parallel spins. The list leaves out further states, from −8.6 up."]}}